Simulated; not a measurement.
{"formula": "U2Mn3Si5", "space_group": "P4/mnc", "property": "electric field gradients and quadrupole couplings", "method": {"name": "r²SCAN", "program": "dft", "known_error": "In our tests on 74 crystals, none a known magnet or with a U, 83 quadrupole couplings lay typically 10% from the measured ones, but small ones can be far off, and in four salts with nearly degenerate d orbitals Fe's Mössbauer splittings were mostly 1.6 to 3 times too large."}, "notes": ["The gradients are for atoms at rest. Vzz is the tensor's principal value of largest size. A coupling is the size of eQVzz/h, for the isotope's tabulated quadrupole moment Q (Stone, IAEA, INDC(NDS)-0833, 2021). A site's number counts its element's sites in the structure's order.", "Spin–orbit coupling is left out, which can move the gradients at and beside U. In our tests it moved some heavy elements' by next to nothing, and Bi's in Bi₂Se₃ by over half.", "The gradients are those of the magnetic state, whose order, uneven filling of the orbitals or slight distortion can give a site a gradient or an asymmetry that the structure's symmetry forbids. Where it makes a site's atoms differ, the largest is given. An NQR line leaves out the hyperfine field of that order, which would split it.", "The remaining notes are on the crystal's structure and ground state.", "A partly filled 5f shell has several states in r²SCAN, and a calculation can end in one that is up to 0.1 eV per atom above the lowest, with another gap and another ranking of the magnetic orders. In our tests, r²SCAN's volumes for metals with moments on uranium ran from 4% too small to 7% too large.", "DFT can miss strong correlation in the 5f bands of uranium, so the real states at the Fermi level may be quite different.", "r²SCAN can give a metal moments that are too large, or that the real one lacks, and can choose the wrong order."], "caution": "Some of these results are doubtful; see the notes after them.", "structure": {"cell": {"a": 10.697, "c": 5.397}, "sites": [["U", "8h", 0.0701, 0.2357, 0], ["Mn", "4d", 0, 0.5, 0.25], ["Mn", "8h", 0.3581, 0.6263, 0], ["Si", "4e", 0, 0, 0.2494], ["Si", "8g", 0.1771, 0.6771, 0.25], ["Si", "8h", 0.1841, 0.4801, 0]], "relaxed_in": "r²SCAN", "starting_structure": "a calculated one from the Materials Project"}, "values": {"sites": {"U": {"Vzz_1e21_V_per_m2": null}, "Mn1": {"Vzz_1e21_V_per_m2": 2.92, "asymmetry": 0.06, "Vzz_axis": "at right angles to c (towards a neighbouring Si)", "isotope": "55Mn", "quadrupole_coupling_size_MHz": 23.3, "highest_NQR_line_MHz": 6.97}, "Mn2": {"Vzz_1e21_V_per_m2": -1.63, "asymmetry": 0.93, "Vzz_axis": "at right angles to c", "isotope": "55Mn", "quadrupole_coupling_size_MHz": 13.0, "highest_NQR_line_MHz": 3.47}, "Si1": {"Vzz_1e21_V_per_m2": 4.29, "asymmetry": 0.0}, "Si2": {"Vzz_1e21_V_per_m2": 3.36, "asymmetry": 0.96}, "Si3": {"Vzz_1e21_V_per_m2": -3.79, "asymmetry": 0.4}}}, "ground_state": {"method": "r²SCAN", "program": "dft", "energy_above_hull_meV_per_atom": 0, "magnetic_order": "antiferromagnetic", "kind_of_order_is_decided_in_this_method": false}, "notes_on_the_results": {"notes": ["In 10²¹ V/m², Vzz comes out as +17.5 (asymmetry 0.09) at U. That isn't given as a value, since the f shell may be partly filled, and this calculation can't be relied on for which of its orbitals are filled.", "By Löwdin's projections, Mn1's d orbitals hold 5.90 electrons, and dxy + dx²−y² − (dxz + dyz)/2 − dz² is +0.03, with z along the axis of Vzz; Mn2's d orbitals hold 5.92 electrons, and dxy + dx²−y² − (dxz + dyz)/2 − dz² is −0.07, with z along the axis of Vzz. These counts move charge from anions to cations, so they compare only between sites with like neighbours, and to about 0.03 electron. A positive imbalance makes Vzz more positive, but uneven p orbitals, which aren't counted, often outweigh it.", "At Si1, Si2 and Si3, a coarser mesh of k-points may change the gradient by up to a quarter, or by 0.04 × 10²¹ V/m² where it is small.", "Where the asymmetry is near 1, Vzz's sign and axis say little.", "The remaining notes are on the crystal's structure and ground state.", "The ground state's moments on uranium are the spins alone, without the orbital moments that spin–orbit coupling brings. The real moments on uranium, and their order, may be quite different, and in many such metals they vanish.", "The magnetic order is undecided, since the lowest states are too close to rank with confidence."]}, "run_times": {"this_property": ["r²SCAN single point with electric field gradients, 2 runs (40 atoms, spin-polarised): 4.6 min (80 k-points) and 6.6 min (160 k-points) on 16 vCPUs (Intel Xeon).", "r²SCAN single point (40 atoms, 160 k-points, spin-polarised): 8.8 min on 16 vCPUs (Intel Xeon).", "Together these used 5.3 vCPU-hours."]}}